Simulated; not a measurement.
{"formula": "Sr2InHfO6", "space_group": "P2_1/c", "property": "magnetic moments under pressure", "method": {"name": "r²SCAN, from cells of slightly less and more volume with the shape and atoms relaxed, at 0 K", "program": "dft", "known_error": "In our tests of r²SCAN on three strongly magnetic metals, the net moment's fall with pressure was within 12% of the measured one in two of them, but three times too small in YFe₂, and in 29 crystals whose d ln m/d ln V was 1 or more, another meta-GGA found no magnetic order in half, and typically differed by a factor of two in the rest."}, "notes": ["The values leave out spin–orbit coupling.", "The remaining notes are on the crystal's structure and ground state.", "r²SCAN can give a metal moments that are too large, or that the real one lacks, and can choose the wrong order."], "caution": "The crystal's structure or ground state is in some doubt; see the notes after the results.", "structure": {"cell": {"a": 5.795, "b": 5.851, "c": 10.043, "beta": 125.16}, "sites": [["Sr", "4e", 0.2408, 0.0356, 0.749], ["In", "2a", 0, 0, 0], ["Hf", "2d", 0.5, 0, 0.5], ["O", "4e", 0.178, 0.2085, 0.4609], ["O", "4e", 0.2512, 0.7184, 0.4585], ["O", "4e", 0.3312, 0.0215, 0.2547]], "relaxed_in": "r²SCAN", "starting_structure": "a calculated one from the Alexandria database"}, "values": {"log_moment_slope_with_log_volume": 0.21, "hydrostatic_bulk_modulus_GPa": 137}, "ground_state": {"method": "r²SCAN", "program": "dft", "energy_above_hull_meV_per_atom": 106, "magnetic_order": "ferromagnetic"}, "notes_on_the_results": {"notes": ["With 2% less and more volume (steps of 0.02 in ln V), and the shape and atoms relaxed, in the same magnetic order, the pressure changes by +2.87 and −2.61 GPa, which is a bulk modulus of 137 GPa. Each 1% of volume changes a by 0.29%, b by 0.37% and c by 0.32%, and the angles too.", "The integral of the spin density's size, which is 0.12 μB per atom, changes by −0.42% when squeezed and by +0.43% when stretched, so d ln m/d ln V is 0.21. The net moment doesn't change.", "The remaining notes are on the crystal's structure and ground state.", "The crystal's carriers and moments are those of holes in its anions' p bands. A functional without exact exchange spreads such holes too far, and so can a hybrid on the same symmetric structure. A real crystal would probably trap them, on single anions or in bonds between two, and not be a magnetic metal."]}, "run_times": {"this_property": ["r²SCAN relaxation in a fixed cell, 7 runs (20 atoms, 336 k-points, spin-polarised): from 41 s (2 steps) to 3.0 min (4 steps) on 16 vCPUs, summing to 13 min."]}}